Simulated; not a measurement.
{"formula": "Sr2CaUAs4", "space_group": "P2/m", "property": "plasma frequency and Fermi velocity", "method": {"name": "r²SCAN+rVV10", "program": "The DFT code and BoltzTraP2 26.3.1", "known_error": "In our tests on 28 metals, its plasma frequencies missed the measured ones by 13% in the median and were mostly too high, most of all in the magnets Fe and FeSn, at 1.7 and 2.6 times the measured."}, "notes": ["BoltzTraP2 interpolated the bands from 380 irreducible k-points. The sums over the Fermi surface are at 300 K, without spin–orbit coupling. The plasma frequency is Drude's, unscreened. All electrons are taken to have one mean free path λ, which isn't calculated. Correlations that make electrons heavier are left out.", "In reality an actinide's 5f bands are much changed by spin–orbit coupling and by correlation, which are left out, so these figures are only a rough guide wherever those bands reach the Fermi level.", "These are the figures of the magnetic order that is given, and can change much with that order.", "The remaining notes are on the crystal's structure and ground state.", "A partly filled 5f shell has several states in r²SCAN, and a calculation can end in one that is up to 0.1 eV per atom above the lowest, with another gap and another ranking of the magnetic orders. In our tests, r²SCAN's volumes for metals with moments on uranium ran from 4% too small to 7% too large.", "DFT can miss strong correlation in the 5f bands of uranium, so the real states at the Fermi level may be quite different.", "r²SCAN+rVV10 can give a metal moments that are too large, or that the real one lacks, and can choose the wrong order."], "caution": "Some of these results are doubtful; see the notes after them.", "structure": {"cell": {"a": 7.292, "b": 4.318, "c": 7.428, "beta": 109.48}, "sites": [["Sr", "1a", 0, 0, 0], ["Sr", "1e", 0.5, 0.5, 0], ["Ca", "1f", 0, 0.5, 0.5], ["U", "1g", 0.5, 0, 0.5], ["As", "2m", 0.2646, 0, 0.7187], ["As", "2n", 0.2791, 0.5, 0.2868]], "relaxed_in": "r²SCAN+rVV10", "starting_structure": "a calculated one from the Alexandria database"}, "values": {"plasma_frequency_eV": 1.2, "rms_fermi_velocity_1e5_m_per_s": 2.5, "resistivity_times_mean_free_path_1e-16_ohm_m2": 89.6, "lowest_plasma_frequency_eV": 0.7, "highest_plasma_frequency_eV": 1.61, "resistivity_times_mean_free_path_along_best_axis_1e-16_ohm_m2": 46.8, "resistivity_times_mean_free_path_along_worst_axis_1e-16_ohm_m2": 257}, "ground_state": {"method": "r²SCAN+rVV10", "program": "dft", "energy_above_hull_meV_per_atom": 91, "magnetic_order": "antiferromagnetic"}, "notes_on_the_results": {"notes": ["The plasma frequency is 1.61 eV along b, 1.12 at 10° from [101] and 0.70 at 11° from [10−1], with a root mean square of 1.20. On their own k-mesh, these sums have 0.24 states per eV and atom at the Fermi level.", "The resistivity times λ is 46.8 × 10⁻¹⁶ Ω m² along b, 121 at 13° from [101] and 257 at 14° from [10−1], with a harmonic mean of 89.6.", "In this method it has few carriers, whose number rests on a slight overlap of the bands, so these figures are only rough.", "The remaining notes are on the crystal's structure and ground state.", "The ground state's moments on uranium are the spins alone, without the orbital moments that spin–orbit coupling brings. The real moments on uranium, and their order, may be quite different, and in many such metals they vanish.", "Spin–orbit coupling takes the ground state's largest spin moment from 0.79 to 0.42 μB."]}, "run_times": {"this_property": ["r²SCAN+rVV10 single point with band energies, 5 runs (16 atoms, 216 k-points, spin-polarised): from 44 s (bands at 140 k-points) to 3.5 min (bands at 320 k-points) on 16 vCPUs, summing to 12 min.", "BoltzTraP2, band interpolation and Boltzmann transport, 3 runs (16 atoms, 14 bands): from 3 s (56 irreducible k-points) to 3 s (380 irreducible k-points) on 4 vCPUs (Intel Xeon), summing to 9 s.", "Together these used 3.2 vCPU-hours."]}}